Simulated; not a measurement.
{"formula": "C10H8N2O6V2Zn", "space_group": "P-1", "property": "one free layer's structure and bands, and the energy to peel it off the crystal", "method": {"name": "r²SCAN+rVV10, with HSE06 for the gap that is marked so", "program": "dft", "known_error": "In our tests its exfoliation energies lay within the wide scatter of measurements for three crystals and 35% under the one measurement for a fourth, the gaps of 11 monolayers were on average a fifth narrower than tunnelling spectra give on a substrate (which itself narrows them), and the ionisation energies of three dichalcogenides were within 0.15 eV of the usual values on a substrate, so that with the narrow gaps their affinities came out 0.4 to 0.6 eV too large, while wide-gap BN's ionisation energy was 1.5 eV too small. Those tests were all without HSE06."}, "notes": ["Energies are for each Å² that the layer has in the crystal.", "Here k is in the reciprocal vectors of the layer's cell.", "The layer's values leave out spin–orbit coupling.", "The shortest contact between the crystal's layers is H–O.", "The layer was relaxed with about 14 Å of vacuum between its images, keeping its symmetry, and wasn't tested for distortions or unstable vibrations. Its cell is converged to about 0.3% by its stress, with any steps made between relaxations in fixed cells.", "The space group and the ground state are the bulk crystal's, as are the sizes of the errors in the later notes, though their warnings about the method hold for the layer too.", "The remaining notes are on the crystal's structure and ground state.", "The gap in r²SCAN+rVV10 is typically 20 to 30% too narrow, by our tests."], "caution": "Some of these results are doubtful; see the notes after them.", "structure": {"free_layer": {"layer_group_in_its_standard_setting": "p-1", "cell": {"a": 7.955, "b": 7.336, "gamma": 100.09}, "columns": ["element", "x", "y", "height_Å"], "atoms": [["N", 0.5151, 0.2361, -3.69], ["N", 0.6489, 0.9593, -2.703], ["N", 0.3511, 0.0407, 2.703], ["N", 0.4849, 0.7639, 3.69], ["H", 0.762, 0.627, -5.841], ["H", 0.8984, 0.3642, -5.131], ["H", 0.4628, 0.6368, -5.094], ["H", 0.9805, 0.1144, -4.721], ["H", 0.0836, 0.8428, -3.717], ["H", 0.314, 0.3787, -3.671], ["H", 0.9024, 0.6497, -2.059], ["H", 0.6228, 0.7366, -1.419], ["H", 0.3772, 0.2634, 1.419], ["H", 0.0976, 0.3503, 2.059], ["H", 0.686, 0.6214, 3.671], ["H", 0.9164, 0.1572, 3.717], ["H", 0.0195, 0.8856, 4.721], ["H", 0.5372, 0.3632, 5.094], ["H", 0.1016, 0.6358, 5.131], ["H", 0.238, 0.373, 5.841], ["Zn", 0.4298, 0.0593, -2.078], ["Zn", 0.5702, 0.9407, 2.078], ["V", 0.0974, 0.3081, -1.366], ["V", 0.2675, 0.7198, -0.246], ["V", 0.7325, 0.2802, 0.246], ["V", 0.9026, 0.6919, 1.366], ["C", 0.6911, 0.5154, -5.253], ["C", 0.7672, 0.3675, -4.872], ["C", 0.5255, 0.5219, -4.841], ["C", 0.675, 0.2278, -4.087], ["C", 0.4419, 0.3791, -4.05], ["C", 0.9026, 0.0264, -4.009], ["C", 0.7457, 0.0662, -3.602], ["C", 0.9604, 0.8755, -3.45], ["C", 0.8607, 0.7682, -2.506], ["C", 0.7049, 0.8151, -2.16], ["C", 0.2951, 0.1849, 2.16], ["C", 0.1393, 0.2318, 2.506], ["C", 0.0396, 0.1245, 3.45], ["C", 0.2543, 0.9338, 3.602], ["C", 0.0974, 0.9736, 4.009], ["C", 0.5581, 0.6209, 4.05], ["C", 0.325, 0.7723, 4.087], ["C", 0.4745, 0.4781, 4.841], ["C", 0.2328, 0.6325, 4.872], ["C", 0.309, 0.4846, 5.253], ["O", 0.0444, 0.4158, -2.668], ["O", 0.2155, 0.1556, -1.862], ["O", 0.3032, 0.8047, -1.782], ["O", 0.5596, 0.2096, -0.662], ["O", 0.9097, 0.2002, -0.468], ["O", 0.2225, 0.4748, -0.273], ["O", 0.7775, 0.5252, 0.273], ["O", 0.0903, 0.7998, 0.468], ["O", 0.4404, 0.7904, 0.662], ["O", 0.6968, 0.1953, 1.782], ["O", 0.7845, 0.8444, 1.862], ["O", 0.9556, 0.5842, 2.668]], "relaxed_in": "r²SCAN+rVV10"}, "bulk_crystal": {"cell": {"a": 7.986, "b": 8.084, "c": 10.214, "alpha": 72.06, "beta": 84.24, "gamma": 76.42}, "sites": [["N", "2i", 0.0905, 0.2618, 0.0742], ["N", "2i", 0.1227, 0.9284, 0.7672], ["H", "2i", 0.0801, 0.4172, 0.6782], ["H", "2i", 0.1344, 0.748, 0.1834], ["H", "2i", 0.1904, 0.069, 0.5717], ["H", "2i", 0.3019, 0.3736, 0.0576], ["H", "2i", 0.3048, 0.4804, 0.8022], ["H", "2i", 0.3457, 0.8108, 0.0556], ["H", "2i", 0.4668, 0.1046, 0.6424], ["H", "2i", 0.455, 0.0264, 0.1124], ["Zn", "2i", 0.0938, 0.1423, 0.2844], ["V", "2i", 0.2344, 0.7269, 0.4764], ["V", "2i", 0.3785, 0.3891, 0.3463], ["C", "2i", 0.0329, 0.7691, 0.9904], ["C", "2i", 0.0381, 0.7167, 0.1332], ["C", "2i", 0.0832, 0.3744, 0.7897], ["C", "2i", 0.1606, 0.8608, 0.9008], ["C", "2i", 0.2071, 0.4099, 0.8572], ["C", "2i", 0.2075, 0.3497, -0.0001], ["C", "2i", 0.2291, 0.0152, 0.6779], ["C", "2i", 0.3128, 0.8746, 0.9488], ["C", "2i", 0.3814, 0.0365, 0.7176], ["C", "2i", 0.4239, 0.9632, 0.855], ["O", "2i", 0.0599, 0.7734, 0.571], ["O", "2i", 0.2305, 0.8913, 0.3301], ["O", "2i", 0.2388, 0.5243, 0.4418], ["O", "2i", 0.2824, 0.234, 0.3325], ["O", "2i", 0.4179, 0.513, 0.1946], ["O", "2i", 0.4223, 0.7046, 0.5637]], "relaxed_in": "r²SCAN+rVV10", "starting_structure": "a measured one from the Crystallography Open Database"}}, "values": {"exfoliation_energy_meV_per_Å2": null, "exfoliation_energy_without_relaxing_the_layer_meV_per_Å2": 40.7, "layer_band_gap_eV": null, "layer_spacing_in_the_crystal_Å": 9.71, "shortest_contact_between_layers_Å": 2.23}, "ground_state": {"method": "r²SCAN+rVV10", "program": "dft", "energy_above_hull_meV_per_atom": 163, "magnetic_order": "none"}, "notes_on_the_results": {"notes": ["As the free layer relaxes it breaks or forms bonds (C–H goes from 8.15 to 1.08 Å), so it's no longer the crystal's layer. So the relaxed layer's figures are unreliable, and none is given as a value. Its structure is given as its runs left it.", "The layer changes its shape when it's freed, with atoms moving by up to 5.1 Å.", "The layer's gap comes out indirect, with its valence top at Γ and its conduction bottom at k = (0.5, 0), but by under 0.1 eV, too little for the method to settle.", "In HSE06, by the DFT code, at the same positions and without spin–orbit coupling, the layer's gap is 4.17 eV, direct or nearly so. The crystal's gap in HSE06 is 3.47 eV."]}, "run_times": {"this_property": ["r²SCAN+rVV10 single point, 5 runs (58 atoms): from 9 s (3×3×3 k-mesh) to 21 s (9 k-points, cell with vacuum) on 16 vCPUs (AMD EPYC), summing to 76 s.", "r²SCAN+rVV10 relaxation in a fixed cell, 10 runs (58 atoms, 9 k-points, cell with vacuum): from 68 s (13 steps) to 2.8 min (26 steps) on 16 vCPUs (AMD EPYC), summing to 16 min.", "r²SCAN+rVV10 single point with band energies, 2 runs (58 atoms, 9 k-points, cell with vacuum): 53 s (bands at 41 k-points) and 60 s (bands at 45 k-points) on 16 vCPUs (AMD EPYC).", "HSE06 single point with band energies (58 atoms, 9 k-points, bands at 2 k-points, cell with vacuum): 88 s on 32 vCPUs (AMD EPYC).", "HSE06 single point (58 atoms, 18 k-points): 40 s on 32 vCPUs (AMD EPYC).", "Together these used 6.2 vCPU-hours."]}}